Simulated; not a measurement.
{"formula": "Zr2FeZn3", "space_group": "R-3m", "property": "magnetocrystalline anisotropy and orbital moments", "method": {"name": "r²SCAN with spin–orbit coupling, in the projected form, by second variation, summed by tetrahedra", "program": "dft", "known_error": "On 20 ferromagnetic metals in our tests, given their measured structures and orders, it had the measured easy direction for 16 and the anisotropy constant within a factor of two for 10, but another order can reverse its sign. r²SCAN has no unique form for spins that can tilt. On 60 random magnets with small cells, in the DFT code but with smearing, older PAW data and coarser k-meshes, the spin–orbit part in its multicollinear form, which we trust less, differed from the projected form's by a median of 21%, and had the other sign for 6. In the projected form, second variation came within 10% of self-consistent runs for 56 of the 58 of those that had both."}, "notes": ["The anisotropy is for 0 K, and includes the dipolar energy. We haven't tested the orbital moments against measurements.", "The remaining notes are on the crystal's structure and ground state.", "r²SCAN puts the magnetic metals Cr, Fe and Co too low in energy beside many of their compounds, so one that has been made can seem unstable, most of all where that element is among its competing phases.", "r²SCAN can give a metal moments that are too large, or that the real one lacks, and can choose the wrong order."], "structure": {"cell": {"a": 5.143, "c": 12.798}, "sites": [["Zr", "6c", 0, 0, 0.3744], ["Fe", "3a", 0, 0, 0], ["Zn", "9d", 0.5, 0, 0.5]], "relaxed_in": "r²SCAN", "starting_structure": "a calculated one from the Alexandria database"}, "values": {"anisotropy_constant_MJ_per_m3": -0.12, "anisotropy_energy_meV_per_magnetic_atom": -0.072, "easy_plane_at_right_angles_to": "c", "direction_is_clear_of_the_k_point_error": true, "spin_magnetisation_T": 0.07, "orbital_moments_μB": {"spins along c": {"Zr": -0.024, "Fe": 0.058}, "spins along a": {"Zr": -0.02, "Fe": 0.057}}}, "ground_state": {"method": "r²SCAN", "program": "dft", "energy_above_hull_meV_per_atom": 73, "magnetic_order": "ferrimagnetic"}, "notes_on_the_results": {"notes": ["Spin–orbit coupling is added to the collinear state by second variation. In r²SCAN the spin moments within atomic spheres are Zr −0.65, Fe 2.81 μB. The magnetic atoms are taken to be those of Fe.", "The spins lie in the plane at right angles to c. Along c they cost 0.072 meV per magnetic atom more, so K = −0.118 MJ/m³, to within about 0.011 from the k-points and how they are summed.", "In meV per magnetic atom, the energy along a less that along c is made of −0.085 from spin–orbit coupling in second variation with smearing, −0.014 from removing the smearing and +0.027 from the dipolar fields between the atoms (without a sample's shape). Half the change in each element's spin–orbit energy is Zr −0.087, Fe −0.059, Zn +0.063. That splits what two elements cause together equally between them, and would add up to the first part if second order were exact.", "Orbital moments are means over a site's atoms, projected on orthogonalised (Löwdin) atomic orbitals, in second variation, and positive where parallel to the atom's spin.", "The anisotropy field 2|K|/M would be 4.4 T, but no field, magnetic hardness or energy product is given as a value where μ₀M is under 0.2 T.", "The dipolar part is summed over the spin density of the run without spin–orbit coupling. It leaves out each atom's field on itself, taking an atom to be all the points that lie nearest to it. With touching spheres as the atoms, it would be +0.031 meV per magnetic atom, in place of +0.027.", "In its projected form, r²SCAN sees the spin density only along the direction that is being tested, so a tilt of the spins away from that direction has no exchange field.", "The finest k-mesh has 2,744 points. The directions' energies are summed on it by tetrahedra, which have no smearing but converge more slowly with the k-mesh. The density, the spin and orbital moments and the elements' shares have a Gaussian smearing of 0.1 eV. The PAW data and the cutoff, of 561 eV, are the defaults of the DFT code."]}, "run_times": {"this_property": ["r²SCAN single point (6 atoms, 7×7×7 k-mesh, spin-polarised): 46 s on 4 vCPUs (Intel Xeon).", "NumPy and SciPy, dipolar sum over the spin density: 9 s on 4 vCPUs (Intel Xeon).", "r²SCAN single point with force-theorem magnetic anisotropy, continued from the converged state (6 atoms, 7×7×7 k-mesh, 14×14×14 k-mesh for the non-self-consistent bands, spin-polarised): 5.3 min on 4 vCPUs (Intel Xeon).", "Together these used 25 vCPU-minutes."]}}